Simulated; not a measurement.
{"formula": "LaTaN3", "space_group": "P2_1/c", "property": "orbital make-up of the electronic states", "method": {"name": "r²SCAN, with Löwdin's projections of the states", "program": "our DFT code", "known_error": "In our tests on 61 crystals, our DFT code and VASP agreed within 0.05 eV on a centre and 1 point on a share nine times in ten, but another choice of orbitals often changes a share by 10 to 60% of itself, and typically moves a centre by 0.1 eV, or by 0.3 for an early metal's d and 0.7 for a metal's p."}, "notes": ["Our DFT code projects the states on free atoms' orbitals, made orthogonal by Löwdin's method, and our own script averages over energy, so counts and shares are approximate.", "A shell's centre is the mean energy of the middle 80% of its filled states, over all its element's atoms, and its marks are the means around their 10% and 90% points. Its count includes its share of the bonds, so a formally empty shell has one too.", "What a shell has below the lowest energy that is counted, as in the 2s bands of N, O and F, is left out, so its count can be short.", "Energies are from the valence-band top, and states are counted down to −12 eV. A shell may have gaps between its marks, so its centre is a mean and needn't be a level. Weight in a distant band can pull a mark far out, and the centre too.", "The shares of the highest filled and the lowest empty state are means over any states that are degenerate with them. Those within 0.3 eV can differ, since a flatter band nearby can outweigh that state.", "The rest of the states lies in shells that aren't named, such as most elements' outer s, or in no orbital, as between the atoms. Most metals' empty p shells aren't projected on, so their neighbours' counts and shares take in part of that weight.", "The d shell of La is wide enough to take in part of the neighbours' states, so its weight in the filled states can be too high.", "The f shell of La is empty in the free atom, so its count is mixed in from other states, and its weight in the filled states depends much on the projection.", "r²SCAN puts the empty f levels of La too low, so their share of the lowest empty states can be too high.", "These states are calculated without spin–orbit coupling, which would split Ta 5d."], "structure": {"cell": {"a": 7.078, "b": 5.73, "c": 8.297, "beta": 125.66}, "sites": [["La", "4e", 0.2395, 0.2458, 0.1222], ["Ta", "4e", 0.2282, 0.7238, 0.3587], ["N", "4e", 0.0596, 0.0338, 0.2883], ["N", "4e", 0.27, 0.7384, 0.637], ["N", "4e", 0.4209, 0.1, 0.9617]], "relaxed_in": "r²SCAN", "starting_structure": "a calculated one from the Materials Project"}, "values": {"filled_shells": {"La 5d": {"electrons_per_atom": 1.4, "centre_eV": -3.45, "lower_mark_eV": -6.6, "upper_mark_eV": -0.8}, "La 4f": {"electrons_per_atom": 0.2, "centre_eV": -2.28, "lower_mark_eV": -5.2, "upper_mark_eV": -0.5}, "Ta 5d": {"electrons_per_atom": 2.7, "centre_eV": -4.18, "lower_mark_eV": -6.2, "upper_mark_eV": -2.1}, "N 2p": {"electrons_per_atom": 3.9, "centre_eV": -3.42, "lower_mark_eV": -6.1, "upper_mark_eV": -1.1}}, "shares_within_0.3_eV_of_the_valence_band_top_percent": {"N 2p": 73, "La 5d": 15, "Ta 5d": 4, "La 4f": 3, "the rest": 4}, "shares_within_0.3_eV_of_the_conduction_band_bottom_percent": {"Ta 5d": 52, "N 2p": 15, "La 5d": 15, "La 4f": 8, "the rest": 10}, "shares_of_the_highest_filled_state_percent": {"N 2p": 78, "La 5d": 12, "La 4f": 3, "Ta 5d": 2, "the rest": 5}, "shares_of_the_lowest_empty_state_percent": {"Ta 5d": 53, "La 5d": 15, "N 2p": 8, "La 4f": 8, "the rest": 17}}, "ground_state": {"method": "r²SCAN", "program": "our DFT code", "energy_above_hull_meV_per_atom": 59, "magnetic_order": "none"}, "notes_on_the_results": {"notes": ["The remaining notes are on the crystal's structure and ground state.", "At its size, the gap in r²SCAN is typically 20 to 40% too narrow, by our tests, and can be under half the real one."]}, "run_times": {"this_property": ["Our DFT code, r²SCAN single point with density of states (20 atoms, 5×5×5 k-mesh, 810-point k-mesh for the density of states): 51 s on 16 vCPUs (AMD EPYC)."]}}